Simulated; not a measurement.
{"formula": "Bi2Te3", "space_group": "R-3m", "property": "the optical frequencies, with the atoms that move in each", "method": {"name": "lattice dynamics at Γ, starting from the crystal as relaxed in optB86b-vdW", "program": "VASP 6.6.1", "run_in": "optB86b-vdW", "as_run": ["VASP calculated the vibrations at Γ from displacements in optB86b-vdW, for the relaxed crystal."], "in_general": "The harmonic frequencies at the zone centre of the primitive cell are calculated in the ground state's own method and magnetic order, for a metal or an insulator. They leave out the longitudinal shift, anharmonicity and the rest of the zone, so they can't show that a crystal is stable. Against 15 or more crystals' measurements, r²SCAN's and HSE06's highest frequency was typically 2 or 3% off, more if soft. Our DFT code gives the force constants, or VASP the forces on displaced atoms, from which our own scripts take them. The scripts impose the crystal's symmetry and the acoustic sum rule, and find the modes."}, "notes": ["VASP calculated the vibrations at Γ from displacements in optB86b-vdW, for the relaxed crystal."], "structure": {"cell": {"a": 4.413, "c": 31.162}, "sites": [["Bi", "6c", 0, 0, 0.399], ["Te", "3a", 0, 0, 0], ["Te", "6c", 0, 0, 0.2122]], "relaxed_in": "optB86b-vdW", "starting_structure": "a measured one from the Crystallography Open Database"}, "values": {"lowest_optical_vibration_at_Γ_in_cm⁻¹": 39, "highest_vibration_at_Γ_without_the_longitudinal_shift_in_cm⁻¹": 138}, "notes_on_the_results": {"notes": ["Optical vibrations at Γ in cm⁻¹, each with the element that has the largest share of its kinetic energy: 39 (×2, 71% Bi), 58 (53% Bi), 66 (×2, 57% Te), 99 (×2, 95% Te), 104 (94% Te), 107 (×2, 71% Te), 129 (58% Te), 138 (53% Te). In a polar crystal these are the transverse frequencies.", "Each element's frequency in cm⁻¹, if one of its atoms moved in every primitive cell, all in step, with the other atoms held, as a root mean square over sites and directions: Bi 73 and Te 90. The root mean square of all the frequencies at Γ, with the three acoustic ones as zero, is 83 cm⁻¹."]}, "run_times": {"this_calculation": ["VASP, optB86b-vdW forces in one displaced cell for Γ phonons, 10 runs (5 atoms): from 71 s (338 k-points) to 6.1 min (968 k-points) on 16 vCPUs, summing to 35 min."]}}